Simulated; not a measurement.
{"series": "Monolayers with a vacancy on the site of an anion beside a vacancy on the site of an anion in the same plane of atoms", "what_changes": "the host", "about": "These values are gathered from the members' own records, and the series may have further members that aren't given here. A pair of members is compared in the methods that have both. The methods disagree on it if two put it in opposite orders, each by more than any stated margin, and it's otherwise too close to tell if one is within that margin. Signs are counted likewise. A percentage is null where the mean size is within the margin. Agreement between methods doesn't show that they're right.", "quantities": [{"quantity": "the neutral defect's formation energy, with every element from its own phase, in eV", "methods_and_checks": ["Plane-wave DFT, of single defects or pairs in free-standing monolayers, in cells of 72 to 252 sites at Γ, with no spin–orbit coupling. Each charge's lowest shape and spin was searched for, and charged cells are corrected to a lone defect. HSE06, r²SCAN+rVV10 and rev-vdW-DF2 are relaxed on their own lattices. The screened hybrid, whose exact exchange follows the sheet's screening, is a single point on HSE06's structure. X_Y is X on a site of Y, v a vacancy, ad an adatom and i an interstitial. The levels missed their lab check, by about 15% of the gap against 12 that were measured on substrates, and ordered those no better than chance. HSE06's type of doping was right in 24 of 26 cases. No formation energy was checked against a measurement."], "members": [{"member": "v_S–v_S in MoS₂", "HSE06": 5.77, "r²SCAN+rVV10": 5.86, "rev-vdW-DF2": 5.62}, {"member": "v_S–v_S in WS₂", "HSE06": 6.11, "r²SCAN+rVV10": 6.18, "rev-vdW-DF2": 5.89}, {"member": "v_Se–v_Se in WSe₂", "HSE06": 5.79, "r²SCAN+rVV10": 5.74, "rev-vdW-DF2": 5.32}, {"member": "v_Se–v_Se in MoSe₂", "HSE06": 5.65, "r²SCAN+rVV10": 5.63, "rev-vdW-DF2": 5.24}, {"member": "v_Te–v_Te in MoTe₂", "HSE06": 5.1, "r²SCAN+rVV10": 4.99, "rev-vdW-DF2": 4.64}, {"member": "v_Se–v_Se in InSe", "HSE06": 4.94, "r²SCAN+rVV10": 4.82, "rev-vdW-DF2": 4.01}, {"member": "v_S–v_S in HfS₂", "note": "A carrier spreads over the cell, so this value depends on the cell's size. In r²SCAN+rVV10 it moves by +0.38 eV from Γ to the zone's boundary. At the charge 0, r²SCAN+rVV10 has another shape or spin than HSE06, and rev-vdW-DF2 starts from that.", "HSE06": 8.27, "r²SCAN+rVV10": 8.04, "rev-vdW-DF2": 6.82}, {"member": "v_S–v_S in ZrS₂", "note": "A carrier spreads over the cell, so this value depends on the cell's size. In r²SCAN+rVV10 it moves by +0.36 eV from Γ to the zone's boundary. At the charge 0, r²SCAN+rVV10 has another shape or spin than HSE06, and rev-vdW-DF2 starts from that.", "HSE06": 6.94, "r²SCAN+rVV10": 6.77, "rev-vdW-DF2": 5.75}, {"member": "v_Se–v_Se in HfSe₂", "note": "A carrier spreads over the cell, so this value depends on the cell's size. In r²SCAN+rVV10 it moves by +0.51 eV from Γ to the zone's boundary. At the charge 0, r²SCAN+rVV10 has another shape or spin than HSE06, and rev-vdW-DF2 starts from that.", "HSE06": 7.31, "r²SCAN+rVV10": 7.1, "rev-vdW-DF2": 5.7}, {"member": "v_Se–v_Se in ZrSe₂", "note": "A carrier spreads over the cell, so this value depends on the cell's size. In r²SCAN+rVV10 it moves by +0.52 eV from Γ to the zone's boundary.", "HSE06": 6.0, "r²SCAN+rVV10": 5.84, "rev-vdW-DF2": 4.64}, {"member": "v_Se–v_Se in PtSe₂", "note": "The defect overlaps its images, so this value depends on the cell's size. In r²SCAN+rVV10 it moves by +0.25 eV from Γ to the zone's boundary.", "HSE06": 4.24, "r²SCAN+rVV10": 4.21, "rev-vdW-DF2": 3.73}, {"member": "v_S–v_S in PtS₂", "HSE06": 4.05, "r²SCAN+rVV10": 4.07, "rev-vdW-DF2": 3.7}, {"member": "v_S–v_S in SnS₂", "note": "At the charge 0 the same atoms were 0.8 eV lower as another defect, in HSE06, which isn't counted.", "HSE06": 3.2, "r²SCAN+rVV10": 3.62, "rev-vdW-DF2": 2.65}, {"member": "v_Se–v_Se in SnSe₂", "note": "The defect overlaps its images, so this value depends on the cell's size. In r²SCAN+rVV10 it moves by +0.49 eV from Γ to the zone's boundary. In r²SCAN+rVV10 and rev-vdW-DF2 a carrier spreads over the cell, unlike in HSE06.", "HSE06": 2.38, "r²SCAN+rVV10": 2.64, "rev-vdW-DF2": 1.51}, {"member": "v_Se–v_Se in GaSe", "HSE06": 5.74, "r²SCAN+rVV10": 5.66, "rev-vdW-DF2": 4.78}, {"member": "v_S–v_S in GaS", "HSE06": 5.96, "r²SCAN+rVV10": 6.0, "rev-vdW-DF2": 5.2}, {"member": "v_Te–v_Te in GaTe", "note": "The defect overlaps its images, so this value depends on the cell's size. In r²SCAN+rVV10 it moves by +0.13 eV from Γ to the zone's boundary.", "HSE06": 4.82, "r²SCAN+rVV10": 4.7, "rev-vdW-DF2": 3.88}, {"member": "v_N–v_N in MoSi₂N₄", "HSE06": 8.98, "r²SCAN+rVV10": 9.52, "rev-vdW-DF2": 8.55}, {"member": "v_N–v_N in WSi₂N₄", "HSE06": 9.05, "r²SCAN+rVV10": 9.59, "rev-vdW-DF2": 8.61}, {"member": "v_O–v_O in SnO", "HSE06": 7.6, "r²SCAN+rVV10": 8.34, "rev-vdW-DF2": 7.79}, {"member": "v_S–v_S in SnS", "note": "At the charge 0 the same atoms were 0.1 eV lower as another defect, in HSE06, which isn't counted.", "HSE06": 4.1, "r²SCAN+rVV10": 4.22, "rev-vdW-DF2": 4.01}, {"member": "v_Se–v_Se in SnSe", "HSE06": 4.05, "r²SCAN+rVV10": 4.05, "rev-vdW-DF2": 3.64}, {"member": "v_S–v_S in GeS", "note": "At the charge 0 the same atoms were 0.4 eV lower as another defect, in HSE06, which isn't counted.", "HSE06": 3.79, "r²SCAN+rVV10": 3.92, "rev-vdW-DF2": 3.77}, {"member": "v_Se–v_Se in GeSe", "note": "At the charge 0 the same atoms were 0.3 eV lower as another defect, in HSE06, which isn't counted.", "HSE06": 3.28, "r²SCAN+rVV10": 3.34, "rev-vdW-DF2": 3.4}, {"member": "v_S–v_S in MoSSe", "note": "At the charge 0 the same atoms were 0.1 eV lower as another defect, in HSE06, which isn't counted.", "HSE06": 6.25, "r²SCAN+rVV10": 6.33, "rev-vdW-DF2": 6.07}, {"member": "v_S–v_S in WSSe", "HSE06": 6.62, "r²SCAN+rVV10": 6.69, "rev-vdW-DF2": 6.36}, {"member": "v_Te–v_Te in WTe₂", "note": "At the charge 0, r²SCAN+rVV10 has another shape or spin than HSE06, and rev-vdW-DF2 starts from that.", "HSE06": 5.08, "r²SCAN+rVV10": 4.84, "rev-vdW-DF2": 4.55}, {"member": "v_Cl–v_Cl in ZrNCl", "note": "A carrier spreads over the cell, so this value depends on the cell's size. In r²SCAN+rVV10 it moves by +0.47 eV from Γ to the zone's boundary.", "HSE06": 7.09, "r²SCAN+rVV10": 7.79, "rev-vdW-DF2": 7.0}, {"member": "v_S–v_S in TiS₃", "note": "The defect overlaps its images, so this value depends on the cell's size. In r²SCAN+rVV10 it moves by +0.32 eV from Γ to the zone's boundary. In r²SCAN+rVV10 and rev-vdW-DF2 a carrier spreads over the cell, unlike in HSE06. At the charge 0, r²SCAN+rVV10 has another shape or spin than HSE06, and rev-vdW-DF2 starts from that. At the charge 0 the same atoms were 1.6 eV lower as another defect, in HSE06, which isn't counted.", "HSE06": 2.15, "r²SCAN+rVV10": 2.29, "rev-vdW-DF2": 1.97}, {"member": "v_Cl–v_Cl in BiOCl", "HSE06": 5.99, "r²SCAN+rVV10": 6.98, "rev-vdW-DF2": 6.46}], "agreement": {"margin": 0.1, "all methods": {"on_each_member's_sign": {"agree": 30, "disagree": 0}, "on_each_pair's_order": {"agree": 386, "disagree": 25, "too_close_to_tell": 24}}, "r²SCAN+rVV10 against HSE06": {"on_each_member's_sign": {"agree": 30, "disagree": 0}, "on_each_pair's_order": {"agree": 411, "disagree": 6, "too_close_to_tell": 18}, "mean_difference": 0.116, "mean_absolute_difference_as_percent_of_the_mean_size": 3.9, "mean_absolute_difference_in_changes_between_members_as_percent_of_their_mean_size": 16.2}, "rev-vdW-DF2 against HSE06": {"on_each_member's_sign": {"agree": 30, "disagree": 0}, "on_each_pair's_order": {"agree": 387, "disagree": 23, "too_close_to_tell": 25}, "mean_difference": -0.501, "mean_absolute_difference_as_percent_of_the_mean_size": 10.0, "mean_absolute_difference_in_changes_between_members_as_percent_of_their_mean_size": 27.3}}}, {"quantity": "the (+1/0) level, in eV above the middle of each method's own gap", "methods_and_checks": ["Plane-wave DFT, of single defects or pairs in free-standing monolayers, in cells of 72 to 252 sites at Γ, with no spin–orbit coupling. Each charge's lowest shape and spin was searched for, and charged cells are corrected to a lone defect. HSE06, r²SCAN+rVV10 and rev-vdW-DF2 are relaxed on their own lattices. The screened hybrid, whose exact exchange follows the sheet's screening, is a single point on HSE06's structure. X_Y is X on a site of Y, v a vacancy, ad an adatom and i an interstitial. The levels missed their lab check, by about 15% of the gap against 12 that were measured on substrates, and ordered those no better than chance. HSE06's type of doping was right in 24 of 26 cases. No formation energy was checked against a measurement."], "members": [{"member": "v_S–v_S in MoS₂", "note": "HSE06's gap is 2.22 eV.", "HSE06": -1.21, "screened hybrid": -1.18}, {"member": "v_S–v_S in WS₂", "note": "No such level was found in or near the gap."}, {"member": "v_Se–v_Se in WSe₂", "note": "No such level was found in or near the gap."}, {"member": "v_Se–v_Se in MoSe₂", "note": "HSE06's gap is 1.98 eV.", "HSE06": -1.22, "screened hybrid": -1.19}, {"member": "v_Te–v_Te in MoTe₂", "note": "HSE06's gap is 1.57 eV.", "HSE06": -0.75, "screened hybrid": -0.71, "r²SCAN+rVV10": -0.7, "rev-vdW-DF2": -0.75}, {"member": "v_Se–v_Se in InSe", "note": "HSE06's gap is 2.27 eV.", "HSE06": -0.61, "screened hybrid": -0.62, "r²SCAN+rVV10": -0.74, "rev-vdW-DF2": -0.57}, {"member": "v_S–v_S in HfS₂", "note": "HSE06's gap is 2.18 eV. A carrier spreads over the cell, so this is a shallow, band-like level whose depth is mostly set by the cell's size, above all in the screened hybrid. In r²SCAN+rVV10 it moves by +0.06 eV from Γ to the zone's boundary. At the charge +1, r²SCAN+rVV10 has another shape or spin than HSE06, and rev-vdW-DF2 starts from that. At the charge 0, r²SCAN+rVV10 has another shape or spin than HSE06, and rev-vdW-DF2 starts from that.", "HSE06": 0.83, "screened hybrid": 0.9, "r²SCAN+rVV10": 0.57, "rev-vdW-DF2": 0.37}, {"member": "v_S–v_S in ZrS₂", "note": "HSE06's gap is 2.05 eV. A carrier spreads over the cell, so this is a shallow, band-like level whose depth is mostly set by the cell's size, above all in the screened hybrid. In r²SCAN+rVV10 it moves by +0.06 eV from Γ to the zone's boundary. At the charge +1, r²SCAN+rVV10 has another shape or spin than HSE06, and rev-vdW-DF2 starts from that. At the charge 0, r²SCAN+rVV10 has another shape or spin than HSE06, and rev-vdW-DF2 starts from that.", "HSE06": 0.78, "screened hybrid": 0.77, "r²SCAN+rVV10": 0.56, "rev-vdW-DF2": 0.36}, {"member": "v_Se–v_Se in HfSe₂", "note": "HSE06's gap is 1.36 eV. A carrier spreads over the cell, so this is a shallow, band-like level whose depth is mostly set by the cell's size, above all in the screened hybrid. In r²SCAN+rVV10 it moves by +0.06 eV from Γ to the zone's boundary. At the charge +1, r²SCAN+rVV10 has another shape or spin than HSE06, and rev-vdW-DF2 starts from that. At the charge 0, r²SCAN+rVV10 has another shape or spin than HSE06, and rev-vdW-DF2 starts from that.", "HSE06": 0.46, "screened hybrid": 0.47, "r²SCAN+rVV10": 0.28, "rev-vdW-DF2": 0.09}, {"member": "v_Se–v_Se in ZrSe₂", "note": "HSE06's gap is 1.21 eV. A carrier spreads over the cell, so this is a shallow, band-like level whose depth is mostly set by the cell's size, above all in the screened hybrid. In r²SCAN+rVV10 it moves by +0.10 eV from Γ to the zone's boundary.", "HSE06": 0.4, "screened hybrid": 0.39, "r²SCAN+rVV10": 0.26, "rev-vdW-DF2": 0.06}, {"member": "v_Se–v_Se in PtSe₂", "note": "HSE06's gap is 1.98 eV.", "HSE06": -0.48, "screened hybrid": -0.49, "r²SCAN+rVV10": -0.56, "rev-vdW-DF2": -0.54}, {"member": "v_S–v_S in PtS₂", "note": "HSE06's gap is 2.69 eV.", "HSE06": -0.6, "screened hybrid": -0.65, "r²SCAN+rVV10": -0.69, "rev-vdW-DF2": -0.67}, {"member": "v_S–v_S in SnS₂", "note": "HSE06's gap is 2.52 eV. In rev-vdW-DF2 a carrier spreads over the cell, unlike in HSE06. At the charge 0 the same atoms were 0.8 eV lower as another defect, in HSE06, which isn't counted.", "HSE06": 0.27, "screened hybrid": 0.31, "r²SCAN+rVV10": 0.24, "rev-vdW-DF2": 0.12}, {"member": "v_Se–v_Se in SnSe₂", "note": "HSE06's gap is 1.52 eV. A carrier spreads over the cell at one of the two charges, so this value depends on the cell's size. In r²SCAN+rVV10 it moves by +0.27 eV from Γ to the zone's boundary.", "HSE06": 0.25, "screened hybrid": 0.21, "r²SCAN+rVV10": 0.19, "rev-vdW-DF2": 0.0}, {"member": "v_Se–v_Se in GaSe", "note": "HSE06's gap is 2.85 eV.", "HSE06": -0.9, "screened hybrid": -0.89, "r²SCAN+rVV10": -1.09, "rev-vdW-DF2": -0.84}, {"member": "v_S–v_S in GaS", "note": "HSE06's gap is 3.24 eV.", "HSE06": -0.99, "screened hybrid": -0.99, "r²SCAN+rVV10": -1.09, "rev-vdW-DF2": -1.04}, {"member": "v_Te–v_Te in GaTe", "note": "HSE06's gap is 2.17 eV.", "HSE06": -0.7, "screened hybrid": -0.7, "r²SCAN+rVV10": -0.81, "rev-vdW-DF2": -0.75}, {"member": "v_N–v_N in MoSi₂N₄", "note": "HSE06's gap is 2.28 eV. At the charge +1 the carrier is lower when spread over the cell in HSE06, where a higher state that holds it is counted.", "HSE06": -1.43, "screened hybrid": -1.38, "r²SCAN+rVV10": -1.41}, {"member": "v_N–v_N in WSi₂N₄", "note": "No such level was found in or near the gap."}, {"member": "v_O–v_O in SnO", "note": "HSE06's gap is 3.99 eV.", "HSE06": -0.48, "screened hybrid": -0.47, "r²SCAN+rVV10": -0.52, "rev-vdW-DF2": -0.46}, {"member": "v_S–v_S in SnS", "note": "HSE06's gap is 2.23 eV. At the charge 0 the same atoms were 0.1 eV lower as another defect, in HSE06, which isn't counted. In HSE06 the charge +1 is never the lowest (negative U).", "HSE06": -0.28, "screened hybrid": -0.3, "r²SCAN+rVV10": -0.42, "rev-vdW-DF2": -0.25}, {"member": "v_Se–v_Se in SnSe", "note": "HSE06's gap is 1.60 eV.", "HSE06": -0.3, "screened hybrid": -0.32, "r²SCAN+rVV10": -0.34, "rev-vdW-DF2": -0.32}, {"member": "v_S–v_S in GeS", "note": "HSE06's gap is 2.46 eV. At the charge 0 the same atoms were 0.4 eV lower as another defect, in HSE06, which isn't counted.", "HSE06": -0.41, "screened hybrid": -0.42, "r²SCAN+rVV10": -0.48, "rev-vdW-DF2": -0.53}, {"member": "v_Se–v_Se in GeSe", "note": "HSE06's gap is 1.91 eV. At the charge 0 the same atoms were 0.3 eV lower as another defect, in HSE06, which isn't counted.", "HSE06": -0.84, "screened hybrid": -0.85, "r²SCAN+rVV10": -0.79, "rev-vdW-DF2": -0.77}, {"member": "v_S–v_S in MoSSe", "note": "HSE06's gap is 2.10 eV. At the charge 0 the same atoms were 0.1 eV lower as another defect, in HSE06, which isn't counted.", "HSE06": -0.98, "screened hybrid": -0.97, "r²SCAN+rVV10": -0.91, "rev-vdW-DF2": -0.95}, {"member": "v_S–v_S in WSSe", "note": "HSE06's gap is 2.24 eV. The defect overlaps its images, so this value depends on the cell's size.", "HSE06": -1.31, "screened hybrid": -1.26}, {"member": "v_Te–v_Te in WTe₂", "note": "HSE06's gap is 1.53 eV. At the charge 0, r²SCAN+rVV10 has another shape or spin than HSE06, and rev-vdW-DF2 starts from that.", "HSE06": -0.66, "screened hybrid": -0.82, "r²SCAN+rVV10": -0.74, "rev-vdW-DF2": -0.83}, {"member": "v_Cl–v_Cl in ZrNCl", "note": "HSE06's gap is 2.89 eV. A carrier spreads over the cell, so this is a shallow, band-like level whose depth is mostly set by the cell's size, above all in the screened hybrid. In r²SCAN+rVV10 it moves by +0.28 eV from Γ to the zone's boundary.", "HSE06": 0.96, "screened hybrid": 1.04, "r²SCAN+rVV10": 0.68, "rev-vdW-DF2": 0.54}, {"member": "v_S–v_S in TiS₃", "note": "HSE06's gap is 1.09 eV. The defect overlaps its images, so this value depends on the cell's size. In r²SCAN+rVV10 it moves by +0.21 eV from Γ to the zone's boundary. In r²SCAN+rVV10, rev-vdW-DF2 and r²SCAN+rVV10 with spin–orbit coupling a carrier spreads over the cell, unlike in HSE06. At the charge 0, r²SCAN+rVV10 has another shape or spin than HSE06, and rev-vdW-DF2 starts from that. At the charge 0 the same atoms were 1.6 eV lower as another defect, in HSE06, which isn't counted.", "HSE06": 0.0, "screened hybrid": 0.04, "r²SCAN+rVV10": -0.01, "rev-vdW-DF2": -0.14}, {"member": "v_Cl–v_Cl in BiOCl", "note": "HSE06's gap is 3.77 eV. The defect overlaps its images, so this value depends on the cell's size. In r²SCAN+rVV10 it moves by -0.18 eV from Γ to the zone's boundary. In r²SCAN+rVV10, rev-vdW-DF2 and r²SCAN+rVV10 with spin–orbit coupling a carrier spreads over the cell, unlike in HSE06. At the charge +1, r²SCAN+rVV10 has another shape or spin than HSE06, and rev-vdW-DF2 starts from that. In HSE06 the charge +1 is never the lowest (negative U).", "HSE06": 1.1, "screened hybrid": 1.16, "r²SCAN+rVV10": 1.1, "rev-vdW-DF2": 1.33}], "agreement": {"margin": 0.1, "all methods": {"on_each_member's_sign": {"agree": 23, "disagree": 0, "too_close_to_tell": 4}, "on_each_pair's_order": {"agree": 309, "disagree": 1, "too_close_to_tell": 41}}, "screened hybrid against HSE06": {"on_each_member's_sign": {"agree": 26, "disagree": 0, "too_close_to_tell": 1}, "on_each_pair's_order": {"agree": 322, "disagree": 0, "too_close_to_tell": 29}, "mean_difference": 0.00667, "mean_absolute_difference_as_percent_of_the_mean_size": 4.6, "mean_absolute_difference_in_changes_between_members_as_percent_of_their_mean_size": 5.7}, "r²SCAN+rVV10 against HSE06": {"on_each_member's_sign": {"agree": 23, "disagree": 0, "too_close_to_tell": 1}, "on_each_pair's_order": {"agree": 243, "disagree": 0, "too_close_to_tell": 33}, "mean_difference": -0.0858, "mean_absolute_difference_as_percent_of_the_mean_size": 15.8, "mean_absolute_difference_in_changes_between_members_as_percent_of_their_mean_size": 13.7}, "rev-vdW-DF2 against HSE06": {"on_each_member's_sign": {"agree": 19, "disagree": 0, "too_close_to_tell": 4}, "on_each_pair's_order": {"agree": 220, "disagree": 0, "too_close_to_tell": 33}, "mean_difference": -0.113, "mean_absolute_difference_as_percent_of_the_mean_size": 25.4, "mean_absolute_difference_in_changes_between_members_as_percent_of_their_mean_size": 27.4}}}, {"quantity": "the (0/-1) level, in eV above the middle of each method's own gap", "methods_and_checks": ["Plane-wave DFT, of single defects or pairs in free-standing monolayers, in cells of 72 to 252 sites at Γ, with no spin–orbit coupling. Each charge's lowest shape and spin was searched for, and charged cells are corrected to a lone defect. HSE06, r²SCAN+rVV10 and rev-vdW-DF2 are relaxed on their own lattices. The screened hybrid, whose exact exchange follows the sheet's screening, is a single point on HSE06's structure. X_Y is X on a site of Y, v a vacancy, ad an adatom and i an interstitial. The levels missed their lab check, by about 15% of the gap against 12 that were measured on substrates, and ordered those no better than chance. HSE06's type of doping was right in 24 of 26 cases. No formation energy was checked against a measurement."], "members": [{"member": "v_S–v_S in MoS₂", "note": "HSE06's gap is 2.22 eV.", "HSE06": 0.53, "screened hybrid": 0.56, "r²SCAN+rVV10": 0.55, "rev-vdW-DF2": 0.61}, {"member": "v_S–v_S in WS₂", "note": "HSE06's gap is 2.36 eV.", "HSE06": 0.69, "screened hybrid": 0.69, "r²SCAN+rVV10": 0.67, "rev-vdW-DF2": 0.64}, {"member": "v_Se–v_Se in WSe₂", "note": "HSE06's gap is 2.08 eV.", "HSE06": 0.5, "screened hybrid": 0.5, "r²SCAN+rVV10": 0.49, "rev-vdW-DF2": 0.52}, {"member": "v_Se–v_Se in MoSe₂", "note": "HSE06's gap is 1.98 eV.", "HSE06": 0.34, "screened hybrid": 0.39, "r²SCAN+rVV10": 0.4, "rev-vdW-DF2": 0.47}, {"member": "v_Te–v_Te in MoTe₂", "note": "HSE06's gap is 1.57 eV. At the charge -1, r²SCAN+rVV10 has another shape or spin than HSE06, and rev-vdW-DF2 starts from that.", "HSE06": -0.05, "screened hybrid": 0.1, "r²SCAN+rVV10": 0.1, "rev-vdW-DF2": 0.32}, {"member": "v_Se–v_Se in InSe", "note": "HSE06's gap is 2.27 eV. At the charge -1, r²SCAN+rVV10 has another shape or spin than HSE06, and rev-vdW-DF2 starts from that.", "HSE06": 0.61, "screened hybrid": 0.54, "r²SCAN+rVV10": 0.48, "rev-vdW-DF2": 0.6}, {"member": "v_S–v_S in HfS₂", "note": "No such level was found in or near the gap."}, {"member": "v_S–v_S in ZrS₂", "note": "No such level was found in or near the gap."}, {"member": "v_Se–v_Se in HfSe₂", "note": "No such level was found in or near the gap."}, {"member": "v_Se–v_Se in ZrSe₂", "note": "No such level was found in or near the gap."}, {"member": "v_Se–v_Se in PtSe₂", "note": "HSE06's gap is 1.98 eV.", "HSE06": 0.48, "screened hybrid": 0.59, "r²SCAN+rVV10": 0.66, "rev-vdW-DF2": 0.69}, {"member": "v_S–v_S in PtS₂", "note": "HSE06's gap is 2.69 eV.", "HSE06": 0.75, "screened hybrid": 0.79, "r²SCAN+rVV10": 0.82, "rev-vdW-DF2": 0.85}, {"member": "v_S–v_S in SnS₂", "note": "HSE06's gap is 2.52 eV. At the charge 0 the same atoms were 0.8 eV lower as another defect, in HSE06, which isn't counted.", "HSE06": 1.29, "screened hybrid": 1.25, "r²SCAN+rVV10": 1.13, "rev-vdW-DF2": 1.03}, {"member": "v_Se–v_Se in SnSe₂", "note": "HSE06's gap is 1.52 eV.", "HSE06": 1.04, "screened hybrid": 1.02}, {"member": "v_Se–v_Se in GaSe", "note": "HSE06's gap is 2.85 eV.", "HSE06": 0.28, "screened hybrid": 0.2, "r²SCAN+rVV10": 0.11, "rev-vdW-DF2": 0.41}, {"member": "v_S–v_S in GaS", "note": "HSE06's gap is 3.24 eV.", "HSE06": 0.39, "screened hybrid": 0.3, "r²SCAN+rVV10": 0.27, "rev-vdW-DF2": 0.38}, {"member": "v_Te–v_Te in GaTe", "note": "HSE06's gap is 2.17 eV.", "HSE06": 0.26, "screened hybrid": 0.2, "r²SCAN+rVV10": 0.12, "rev-vdW-DF2": 0.28}, {"member": "v_N–v_N in MoSi₂N₄", "note": "HSE06's gap is 2.28 eV.", "HSE06": 0.82, "screened hybrid": 0.73, "r²SCAN+rVV10": 0.6, "rev-vdW-DF2": 0.56}, {"member": "v_N–v_N in WSi₂N₄", "note": "HSE06's gap is 2.64 eV.", "HSE06": 0.35, "screened hybrid": 0.31, "r²SCAN+rVV10": 0.19, "rev-vdW-DF2": 0.2}, {"member": "v_O–v_O in SnO", "note": "HSE06's gap is 3.99 eV. At the charge -1, r²SCAN+rVV10 has another shape or spin than HSE06, and rev-vdW-DF2 starts from that.", "HSE06": 0.79, "screened hybrid": 0.77, "r²SCAN+rVV10": 0.84, "rev-vdW-DF2": 0.95}, {"member": "v_S–v_S in SnS", "note": "HSE06's gap is 2.23 eV. At the charge 0 the same atoms were 0.1 eV lower as another defect, in HSE06, which isn't counted.", "HSE06": 0.56, "screened hybrid": 0.5, "r²SCAN+rVV10": 0.47}, {"member": "v_Se–v_Se in SnSe", "note": "HSE06's gap is 1.60 eV. In HSE06 the charge -1 is never the lowest (negative U).", "HSE06": 0.41, "screened hybrid": 0.37, "r²SCAN+rVV10": 0.31, "rev-vdW-DF2": 0.32}, {"member": "v_S–v_S in GeS", "note": "HSE06's gap is 2.46 eV. At the charge 0 the same atoms were 0.4 eV lower as another defect, in HSE06, which isn't counted. At the charge -1 the same atoms were 0.5 eV lower as another defect, in HSE06, which isn't counted.", "HSE06": 0.69, "screened hybrid": 0.55, "r²SCAN+rVV10": 0.56, "rev-vdW-DF2": 0.69}, {"member": "v_Se–v_Se in GeSe", "note": "HSE06's gap is 1.91 eV. At the charge 0 the same atoms were 0.3 eV lower as another defect, in HSE06, which isn't counted.", "HSE06": 0.58, "screened hybrid": 0.48, "r²SCAN+rVV10": 0.45, "rev-vdW-DF2": 0.35}, {"member": "v_S–v_S in MoSSe", "note": "HSE06's gap is 2.10 eV. At the charge 0 the same atoms were 0.1 eV lower as another defect, in HSE06, which isn't counted.", "HSE06": 0.53, "screened hybrid": 0.58, "r²SCAN+rVV10": 0.58, "rev-vdW-DF2": 0.64}, {"member": "v_S–v_S in WSSe", "note": "HSE06's gap is 2.24 eV.", "HSE06": 0.71, "screened hybrid": 0.7, "r²SCAN+rVV10": 0.7, "rev-vdW-DF2": 0.71}, {"member": "v_Te–v_Te in WTe₂", "note": "HSE06's gap is 1.53 eV. At the charge 0, r²SCAN+rVV10 has another shape or spin than HSE06, and rev-vdW-DF2 starts from that.", "HSE06": 0.11, "screened hybrid": 0.11, "r²SCAN+rVV10": 0.04, "rev-vdW-DF2": 0.1}, {"member": "v_Cl–v_Cl in ZrNCl", "note": "No such level was found in or near the gap."}, {"member": "v_S–v_S in TiS₃", "note": "No such level was found in or near the gap."}, {"member": "v_Cl–v_Cl in BiOCl", "note": "HSE06's gap is 3.77 eV. In HSE06 the charge -1 is never the lowest (negative U).", "HSE06": 1.44, "screened hybrid": 1.42, "r²SCAN+rVV10": 1.31, "rev-vdW-DF2": 1.44}], "agreement": {"margin": 0.1, "all methods": {"on_each_member's_sign": {"agree": 22, "disagree": 0, "too_close_to_tell": 2}, "on_each_pair's_order": {"agree": 182, "disagree": 8, "too_close_to_tell": 86}}, "screened hybrid against HSE06": {"on_each_member's_sign": {"agree": 23, "disagree": 0, "too_close_to_tell": 1}, "on_each_pair's_order": {"agree": 209, "disagree": 0, "too_close_to_tell": 67}, "mean_difference": -0.0187, "mean_absolute_difference_as_percent_of_the_mean_size": 9.2, "mean_absolute_difference_in_changes_between_members_as_percent_of_their_mean_size": 20.3}, "r²SCAN+rVV10 against HSE06": {"on_each_member's_sign": {"agree": 21, "disagree": 0, "too_close_to_tell": 2}, "on_each_pair's_order": {"agree": 179, "disagree": 1, "too_close_to_tell": 73}, "mean_difference": -0.0526, "mean_absolute_difference_as_percent_of_the_mean_size": 18.0, "mean_absolute_difference_in_changes_between_members_as_percent_of_their_mean_size": 34.4}, "rev-vdW-DF2 against HSE06": {"on_each_member's_sign": {"agree": 20, "disagree": 0, "too_close_to_tell": 2}, "on_each_pair's_order": {"agree": 150, "disagree": 6, "too_close_to_tell": 75}, "mean_difference": 0.0118, "mean_absolute_difference_as_percent_of_the_mean_size": 19.0, "mean_absolute_difference_in_changes_between_members_as_percent_of_their_mean_size": 46.0}}}]}